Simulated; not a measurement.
{"formula": "Mg3Si9B36C", "space_group": "R3m", "property": "Seebeck coefficient against doping and temperature", "of": {"carriers": "holes"}, "method": {"name": "Boltzmann equation at a constant relaxation time, on r²SCAN's bands with spin–orbit coupling", "program": "The DFT code and BoltzTraP2 26.3.1", "known_error": "In our only tests with gaps over 1 eV in r²SCAN, on three oxides and TiCoSb, whose gaps reach 2.2 eV, it fell short of all 14 measured coefficients, typically by a third."}, "notes": ["BoltzTraP2 interpolated the bands from 118 k-points that symmetry leaves distinct, and misses further points near the edges by about 3 meV.", "Each mass is that of one parabolic band with as many holes and the same conductivity or Seebeck coefficient. Those are of the holes alone, and count the undoped crystal's own among them.", "The values without an axis are for grains of all orientations side by side.", "While one sign of carrier conducts, the coefficient depends on how the relaxation time changes with energy, and not on its length. The second set of values has scattering in proportion to the density of states, which in doped crystals missed measurements by more, nearly always falling short, and sometimes had the wrong sign.", "The highest power factor is sought among the dopings of 10¹⁷ to 10²¹ per cm³ that give the coefficient the carriers' own sign, and leave the Fermi level within 0.5 eV of the gap.", "Doping only moves the Fermi level in the static crystal's bands, which is crude at 10²¹ per cm³. Phonon drag and polarons are left out, and whether the crystal can be so doped or so heated isn't calculated.", "The remaining notes are on the crystal's structure and ground state.", "The gap in r²SCAN is typically 20 to 30% too narrow, by our tests."], "caution": "Some of these results are doubtful; see the notes after them.", "values": {"net_doping_per_cm3": [1e+18, 1e+19, 1e+20, 1e+21], "seebeck_coefficient_microvolt_per_K": {"300 K": [585, 387, 196, 43], "600 K": [664, 466, 270, 93], "900 K": [659, 515, 318, 137]}, "seebeck_coefficient_with_scattering_by_density_of_states_microvolt_per_K": {"300 K": [534, 336, 148, 6], "600 K": [613, 415, 219, 50], "900 K": [515, 463, 268, 89]}, "seebeck_coefficient_by_axis_microvolt_per_K": {"a": {"300 K": [586, 388, 197, 43], "600 K": [664, 466, 269, 92], "900 K": [658, 515, 318, 137]}, "c": {"300 K": [584, 386, 195, 43], "600 K": [664, 466, 270, 96], "900 K": [660, 515, 318, 136]}}, "conductivity_over_relaxation_time_1e18_per_ohm_m_s": {"300 K": [0.03, 0.3, 2.9, 19], "600 K": [0.023, 0.23, 2.2, 16], "900 K": [0.018, 0.18, 1.7, 14]}, "conductivity_over_relaxation_time_by_axis_1e18_per_ohm_m_s": {"a": {"300 K": [0.026, 0.25, 2.5, 17], "600 K": [0.02, 0.2, 1.9, 14], "900 K": [0.016, 0.15, 1.5, 12]}, "c": {"300 K": [0.038, 0.38, 3.6, 23], "600 K": [0.029, 0.29, 2.8, 20], "900 K": [0.023, 0.22, 2.2, 17]}}, "undoped_seebeck_coefficient_microvolt_per_K": {"600 K": -473, "900 K": -353}, "undoped_seebeck_coefficient_with_scattering_by_density_of_states_microvolt_per_K": {"600 K": -856, "900 K": -585}, "undoped_seebeck_coefficient_by_axis_microvolt_per_K": {"a": {"600 K": -488, "900 K": -360}, "c": {"600 K": -453, "900 K": -342}}, "undoped_conductivity_over_relaxation_time_1e18_per_ohm_m_s": {"600 K": 8.4e-05, "900 K": 0.0072}, "undoped_conductivity_over_relaxation_time_by_axis_1e18_per_ohm_m_s": {"a": {"600 K": 7.5e-05, "900 K": 0.0063}, "c": {"600 K": 0.0001, "900 K": 0.0089}}, "undoped_carriers_of_each_sign_per_cm3": {"600 K": 1100000000000000.0, "900 K": 1.1e+17}, "fermi_level_below_the_valence_band_top_eV": {"300 K": [-0.11, -0.05, 0.01, 0.14], "600 K": [-0.29, -0.17, -0.04, 0.12], "900 K": [-0.48, -0.31, -0.12, 0.09]}, "conductivity_mass_in_electron_masses": {"300 K": [0.95, 0.95, 0.99, 1.5], "600 K": [1.2, 1.2, 1.3, 1.8], "900 K": [1.6, 1.6, 1.6, 2.1]}, "seebeck_mass_in_electron_masses": {"300 K": [2.0, 2.0, 2.0, 1.5], "600 K": [1.9, 1.9, 1.8, 1.7], "900 K": [1.8, 1.8, 1.8, 1.8]}, "highest_power_factor_over_relaxation_time_1e10_W_per_m_K2_s": {"300 K": 11, "600 K": 20, "900 K": 27}, "doping_at_that_power_factor_per_cm3": {"300 K": 2e+20, "600 K": 3e+20, "900 K": 6e+20}, "seebeck_coefficient_at_that_power_factor_microvolt_per_K": {"300 K": 158, "600 K": 179, "900 K": 178}, "gap_of_these_bands_eV": 1.22}, "structure": {"cell": {"a": 10.084, "c": 16.382}, "sites": [["Mg", "9b", 0.1653, 0.8347, 0], ["Si", "3a", 0, 0, 0.1011], ["Si", "3a", 0, 0, 0.2445], ["Si", "3a", 0, 0, 0.6257], ["Si", "9b", 0.132, 0.868, 0.2769], ["Si", "9b", 0.2027, 0.7973, 0.7303], ["B", "9b", 0.0969, 0.9031, 0.5676], ["B", "9b", 0.1482, 0.8518, 0.4004], ["B", "9b", 0.1901, 0.8099, 0.6062], ["B", "9b", 0.2474, 0.7526, 0.4404], ["B", "18c", 0.0034, 0.1765, 0.8694], ["B", "18c", 0.0084, 0.3035, 0.5539], ["B", "18c", 0.0438, 0.3714, 0.4519], ["B", "18c", 0.1557, 0.4876, 0.1384], ["C", "3a", 0, 0, 0.7371]], "relaxed_in": "r²SCAN", "starting_structure": "a calculated one from the Materials Project"}, "ground_state": {"method": "r²SCAN", "program": "dft", "energy_above_hull_meV_per_atom": 0, "magnetic_order": "none"}, "notes_on_the_results": {"notes": ["The undoped crystal's own electrons and holes change the coefficient by 10 μV/K or more up to 10¹⁸ per cm³ at 900 K, and the second set's often at heavier doping and lower temperature too. Those values hang on the gap, and on giving electrons and holes the same relaxation time. r²SCAN usually makes a gap too narrow. HSE06 gives these bands a gap of 1.64 eV.", "The bands have a gap of 1.22 eV, against a gap of 1.22 eV without spin–orbit coupling.", "Within 0.3 eV of their top, the valence bands have maxima at the zone-boundary point k = (0.5, 0, 0.5) (3 valleys) and at Γ (one valley, 0.27 eV lower). Here k is in the reciprocal axes of the conventional cell. Valleys with a barrier of under 15 meV between them count as one.", "The undoped values hang on the gap, and the coefficient above all on the assumption that electrons and holes have the same relaxation time. At 600 K they hold only for a perfect crystal, since a real one's defects can outnumber so few carriers. At 600 K the coefficient can be tens of μV/K off, since the sums count no state over 18 kT from the Fermi level. At 300 K the gap is too wide for the sums to give them."]}, "run_times": {"this_property": ["r²SCAN+SOC single point with band energies, 3 runs (49 atoms, 3×3×3 k-mesh): from 24 s (bands at 16 k-points) to 1.9 min (bands at 39 k-points) on 16 vCPUs, summing to 3.5 min.", "BoltzTraP2, band interpolation and Boltzmann transport (49 atoms, 24 bands, 118 irreducible k-points): 5 s on 4 vCPUs (AMD EPYC).", "BoltzTraP2, band interpolation and search for valleys (49 atoms, 24 bands, 118 irreducible k-points): 3 s on 4 vCPUs (AMD EPYC).", "Together these used 56 vCPU-minutes."]}}